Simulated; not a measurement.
{"formula": "Cu8Au3", "space_group": "C2/m", "property": "optical response and colour of a metal", "method": {"name": "r²SCAN", "program": "dft", "known_error": "In our tests on 21 metals, its reflectance near 633 nm missed the measured one by 4 percentage points in the median, but by 19 to 28 in copper, TiN and AuAl₂, and in an earlier test by 38 in VN."}, "notes": ["The spectrum is that of independent particles, without local fields or spin–orbit coupling. The free electrons' damping isn't calculated, but taken as 0.1 eV. The transitions between bands are smeared by 0.1 eV, and their lifetimes, which would smooth peaks and dips, are left out.", "A reflectance is a flat surface's at normal incidence, and the colour is that of its mirror reflection in daylight. They and ε are means over polarisations. The film is free-standing and has that mean ε, and the sunlight is AM1.5G. The sphere is far smaller than the wavelength, and a value for a range is a mean over photon energy.", "r²SCAN puts the filled d bands of Cu and Au too high, so any transitions from them begin too low, in a true metal by some tenths of an eV.", "The lowest plasmon is taken as the first energy at which ε₁ rises through zero with an ε₂ under 2, or under 5 if that zero is sharp."], "values": {"unscreened_plasma_energy_of_free_electrons_eV": 8.05, "least_unscreened_plasma_energy_over_polarisations_eV": 7.89, "polarisation_of_plasmon_and_onset": "none, as they are those of the mean ε", "lowest_plasmon_eV": null, "interband_onset_eV": null, "reflectance_percent": {"450 nm": 54, "550 nm": 64, "633 nm": 69, "650 nm": 70}, "permittivity_at_633_nm": {"ε1": -9.9, "ε2": 9.3}, "interband_ε2": {"0.5 eV": 56, "0.75 eV": 17, "1 eV": 6.5, "1.25 eV": 3.4, "1.5 eV": 2.2, "2 eV": 8.7, "3 eV": 7.4, "5 eV": 5.2}, "plasmonic_quality_−ε1/ε2_at_633_nm": 1.1, "colour_CIELAB": {"L*": 84, "a*": 0, "b*": 9, "C*": 9}, "sunlight_absorbed_by_an_opaque_piece_percent": 22, "daylight_through_a_10_nm_film_percent": 39, "width_of_hyperbolic_range_eV": 0.0, "absorption_of_a_small_sphere_in_water_um2_per_um3": {"400 to 700 nm": 28, "700 to 1350 nm": 1.8}, "mean_interband_ε2_from_800_to_2500_nm": 13}, "structure": {"cell": {"a": 8.386, "b": 3.724, "c": 9.632, "beta": 105.18}, "sites": [["Cu", "4i", 0.1794, 0, 0.2714], ["Cu", "4i", 0.273, 0, 0.9104], ["Cu", "4i", 0.3608, 0, 0.5459], ["Cu", "4i", 0.4545, 0, 0.1798], ["Au", "2a", 0, 0, 0], ["Au", "4i", 0.0952, 0, 0.643]], "relaxed_in": "r²SCAN", "starting_structure": "a calculated one from the Alexandria database"}, "ground_state": {"method": "r²SCAN", "program": "dft", "energy_above_hull_meV_per_atom": 8, "magnetic_order": "none"}, "notes_on_the_results": {"notes": ["The free electrons' plasma energy is 8.05 eV (8.2 at 51° from a, 8.0 at 36° from c and 7.9 along b). The mean ε₁ first rises through zero at 8.78 eV, but with an ε₂ of 2.4 that is too damped to count as a plasmon. With such a loss a zero counts only if its width is under a fifth of its energy, and this one's width is 6.40 eV. The mean ε has no plasmon up to 21 eV.", "Up to 8 eV, the mean ε₂ of the transitions between bands has a local peak of 8.7 at 2.1 eV. It is already over 1 at 0.3 eV, the lowest energy that is looked at, so no onset is given.", "The absorption of a small sphere of it in water has no strong, clear peak between 0.5 and 5 eV, but rises to 90 μm² per μm³ by 5 eV. The sphere's plasmon needs ε₁ near −3.5 and a small ε₂.", "From 6.30 eV to 7.14 eV, ε₁ is negative for one polarisation and positive for another. But to count as hyperbolic it has to be larger in size than ε₂ in both, and no such range is 0.05 eV wide. Within that stretch it comes nearest at 6.93 eV, where ε is −0.28 + 3.9i nearly perpendicular to the ab plane and 0.28 + 3.9i at 5° from a."]}, "run_times": {"this_property": ["r²SCAN single point with independent-particle optics (11 atoms, 432 k-points, 153 bands, k·p interpolation between the k-points): 52 s on 16 vCPUs (AMD EPYC)."]}}